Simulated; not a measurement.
{"formula": "CsPb", "space_group": "I4_1/acd", "property": "pair of antisites", "of": {"defect": "Cs and Pb on each other's sites", "ends_as": "another defect, in which an exchanged atom lies far from the site that it was given", "charge": 0}, "method": {"name": "r²SCAN supercell, relaxed in a fixed cell", "program": "dft", "known_error": "It wasn't checked against measurement; in our tests larger cells changed it by up to 0.52 eV, and may change it by more where the two atoms aren't neighbours or leave their sites."}, "notes": ["Two nearby atoms of unlike elements, from among Cs and Pb, were exchanged in a supercell of 64 atoms that repeats every 12.4 Å, and all atoms were relaxed in the fixed cell.", "Only the neutral defect was calculated, though in a crystal with a gap a charged one may cost less.", "An element's sites are numbered in the order in which the structure lists them.", "The values leave out spin–orbit coupling."], "caution": "The crystal's structure or ground state is in some doubt; see the notes after the results.", "values": {"energy_to_exchange_two_nearby_atoms_eV": 2.17}, "structure": {"origin_choice": 2, "cell": {"a": 12.432, "c": 20.295}, "sites": [["Cs", "16e", 0.1412, 0, 0.25], ["Cs", "16f", 0.1194, 0.3694, 0.125], ["Pb", "32g", 0.0616, 0.1417, 0.4293]], "relaxed_in": "r²SCAN", "starting_structure": "a calculated one from the Open Quantum Materials Database"}, "ground_state": {"method": "r²SCAN", "program": "dft", "energy_above_hull_meV_per_atom": 0, "magnetic_order": "none"}, "notes_on_the_results": {"notes": ["The cheapest pair that stays exchanged is Cs1–Pb (4.16 Å), whose exchange takes 2.17 eV.", "The exchanged Pb ends 1.6 Å from the site that it was given, so the energy is that of what the swap turns into, and not of a plain pair of antisites. The distances that shorten by 0.4 Å or more, to under 3.6 Å, are 2 Pb–Pb from 4.15 to 3.06 Å. In all, 1 Pb and 4 Cs move by 0.6 to 1.9 Å.", "It has a moment of 2.00 μB. The crystal's gap in r²SCAN is 0.73 eV, and the swap leaves 1.0 empty states in it, about 0.5 eV above the valence band.", "A learned potential (PET-OMat) gave DFT its first guesses. It also pushed the atoms around this pair to look for other minima, and the lowest that it reached in that way led DFT to a higher form. Also relaxed: Cs1–Pb (4.16 Å) from a pushed guess, 0.03 eV higher; Cs2–Pb (4.04 Å), 0.04 eV higher; Cs2–Pb (4.21 Å), 0.09 eV higher; Cs2–Pb (4.12 Å), 0.12 eV higher. Cs1–Pb (4.14 Å) doesn't count, since on relaxing one of the two atoms goes back to its own site.", "The remaining notes are on the crystal's structure and ground state.", "The ground state's band edges weren't searched for again with spin–orbit coupling, so its gap with that may be too wide.", "Spin–orbit coupling narrows the gap in r²SCAN little, if at all. In our tests on such compounds of Pb, Bi or Po, that gap was typically 20 to 30% narrower than HSE06's, which may itself be too wide."]}, "run_times": {"this_property": ["The learned potential PET-OMat, relaxations of a supercell with an antisite pair (64 atoms, 5 defect positions): 60 s on 16 vCPUs (AMD EPYC).", "r²SCAN relaxation in a fixed cell, 15 runs (64 atoms, 4 k-points): from 70 s (7 steps) to 8.6 min (spin-polarised, 25 steps) on 16 vCPUs (Intel Xeon), summing to 60 min.", "r²SCAN single point, 26 runs: from 19 s (32 atoms, 36 k-points) to 7.8 min (64 atoms, 18 k-points, spin-polarised) on 16 vCPUs, summing to 74 min.", "r²SCAN single point (32 atoms, 2×2×2 k-mesh): 36 s on 4 vCPUs (Intel Xeon).", "Together these used 36 vCPU-hours.", "Its runs, timed or not, include those on the perfect crystal."]}}